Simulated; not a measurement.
{"formula": "BiRuO4", "space_group": "Pc", "property": "piezoelectric response", "method": {"name": "r²SCAN, from the Berry phases and stresses of strained cells, the Born charges and the vibrations at Γ, at 0 K, with those charges from Berry phases, and with the electronic permittivity in PBEsol+U (U = 3.5 eV on Ru), in its magnetic order", "program": "dft", "known_error": "In our tests of r²SCAN on three crystals like wurtzite, d₃₃ was 2 to 20% from the measured one, and a soft crystal's coefficients, or those whose electrons' and atoms' parts largely cancel, can be much further off; none of those tests was on a magnet."}, "notes": ["The coefficients are the independent ones of one domain, in Voigt's notation, with x along a and y in the plane of a and b. e is for a held strain, and d for a free crystal. Both change sign in the inverted crystal.", "The values leave out spin–orbit coupling.", "The remaining notes are on the crystal's structure and ground state.", "The magnetic orders were compared without spin–orbit coupling, which is strong on Ru, and can change which is lowest.", "r²SCAN can choose the wrong magnetic order, or give one to a crystal that really has none."], "caution": "Some of these results are doubtful; see the notes after them.", "values": {"largest_longitudinal_e_C_per_m2": 3.06, "largest_longitudinal_d_pC_per_N": 39.0, "largest_shear_d_pC_per_N": 94.4, "size_of_hydrostatic_d_pC_per_N": 12.9, "largest_longitudinal_g_mV_m_per_N": 66.5, "largest_thickness_coupling_k2_percent": 8.1, "largest_shear_thickness_coupling_k2_percent": 24.8, "largest_clamped_film_e31f_C_per_m2": 2.83, "largest_harvesting_figure_GPa": 17.0, "e_C_per_m2": {"e11": 2.57, "e12": -0.08, "e13": -0.49, "e15": 1.05, "e24": -0.55, "e26": 1.87, "e31": 1.54, "e32": 0.45, "e33": 0.1, "e35": -0.84}, "d_pC_per_N": {"d11": 19.9, "d12": -5.8, "d13": -6.3, "d15": 13.2, "d24": 23.1, "d26": 91.5, "d31": 19.3, "d32": -11.1, "d33": 2.2, "d35": -31.2}, "elastic_constants_GPa": {"C11": 172, "C12": 108, "C13": 86.5, "C22": 214, "C23": 126, "C33": 287, "C44": 108, "C55": 49.1, "C66": 28.8, "C15": 24.3, "C25": -15.0, "C35": 25.5, "C46": -33.2}}, "structure": {"cell": {"a": 5.62, "b": 5.041, "c": 5.48, "beta": 102.64}, "sites": [["Bi", "2a", 0, 0.2203, 0], ["Ru", "2a", 0.4459, 0.2597, 0.5354], ["O", "2a", 0.1081, 0.3727, 0.4154], ["O", "2a", 0.3057, 0.0336, 0.7803], ["O", "2a", 0.5471, 0.4771, 0.2892], ["O", "2a", 0.7439, 0.083, 0.6356]], "relaxed_in": "r²SCAN", "starting_structure": "a calculated one from the Alexandria database"}, "ground_state": {"method": "r²SCAN", "program": "dft", "energy_above_hull_meV_per_atom": 67, "magnetic_order": "antiferromagnetic"}, "notes_on_the_results": {"notes": ["Perturbation theory here doesn't take r²SCAN with spin, so the electronic permittivity, on which k² and g rest in part, is PBEsol+U's. HSE06 gave no electronic permittivity. The response to a field didn't converge with the k-points of our usual mesh, and no finer one was run. So PBEsol stood in for HSE06, with a U of 3.5 eV on Ru. In our tests PBEsol+U's value was 8 to 34% above HSE06's in seven magnets, and 81% in one with a narrow gap, so it doesn't compare well with another crystal's in HSE06.", "The longitudinal e is largest in size along (x, y, z) = (0.97, 0.00, 0.26), at +3.06 C/m². Of that, +0.70 comes from the electrons with the atoms held, and +2.36 from the atoms' shifts.", "A plate's most nearly longitudinal thickness vibration has a coupling k² of up to 8.1%, with the plate's normal along (x, y, z) = (0.95, 0.28, 0.11). Along it, the static permittivity with the cell held is 58.8, and the stiffness against stretching is 179 GPa. A shear thickness vibration's k² is up to 24.8%, with the normal along b. Its motion is along (x, y, z) = (0.92, 0.00, 0.38), with an e of 1.51 C/m² in size and a stiffness at zero field of 16.9 GPa. The static permittivity along that normal is 46.5.", "In a film that its substrate holds in the plane, the transverse coefficient e₃₁,f, which is the charge on its faces for a stretch in the plane, is up to 2.83 C/m² in size, with the film's normal along (x, y, z) = (−0.68, −0.68, 0.28). With that normal, e₃₁,f is +2.83 C/m² for a stretch along (x, y, z) = (−0.55, 0.72, 0.42), against +0.23 for one across that. Of the +2.83, +0.12 comes from the electrons with the atoms held, and +2.71 from the atoms' shifts. The harvesting figure e₃₁,f²/ε is up to 17.0 GPa, with the normal along (x, y, z) = (−0.65, 0.69, 0.31), where e₃₁,f is 2.82 C/m² in size and the film's relative permittivity is 52.7.", "In size, the largest longitudinal d is 39.0 pC/N, along (x, y, z) = (0.66, 0.74, 0.13). The largest voltage coefficient g of a plate with electrodes on its faces, which is d over the free crystal's permittivity, both along its normal, is 66.5 mV m/N, along (x, y, z) = (0.66, 0.75, 0.07). The largest shear coefficient of any cut is 94.4 pC/N in size, with the field along b, and the shear in a plane that contains the field. The hydrostatic coefficient, which is the polarisation that an equal pressure on all sides gives, is 12.9 pC/N in size.", "A run warned that its k-mesh is coarse for the Berry phase, since the states at two neighbouring points overlap by only 0.80. So e and the figures that follow from it may be off, by an amount that we haven't tested.", "For comparison, the crystal was relaxed again and calculated wholly in PBEsol, with a U of 3.5 eV on Ru. Its volume there is 1.1% smaller. Its gap on the k-mesh is then 0.50 eV. That gives a largest longitudinal e of 1.86 C/m² and d of 196 pC/N, though a small error in the forces would change that d by more than a quarter. That relaxation, and any run in PBEsol with phonons or Berry phases, count in this record's times, but not in its values.", "The remaining notes are on the crystal's structure and ground state.", "The crystal's relaxation began in space group P2_1/c with 12 atoms in the primitive cell, and didn't keep that symmetry.", "The crystal lies 67 meV per atom above another structure of this formula, one from Alexandria in space group P2_1/c.", "The pattern of the opposed spins is in doubt, since the order that was lowest in rougher runs seems to lack a change of structure by which the ground state gained.", "Without a U, the gap in r²SCAN of a compound with moments on an open d shell can be several times too narrow."]}, "run_times": {"this_property": ["r²SCAN finite-difference Γ-point phonons with their ground state (24 atoms, 144 k-points, spin-polarised): 55 min on 16 vCPUs (Intel Xeon).", "r²SCAN single point with Berry-phase polarisation, 46 runs (24 atoms, spin-polarised): from 35 s (324 k-points) to 2.8 min (175 k-points) on 16 vCPUs, summing to 67 min.", "HSE06 single point (24 atoms, 30 k-points, spin-polarised): 1.7 min on 16 vCPUs (Intel Xeon).", "HSE06 DFPT permittivity and Born charges with their ground state (24 atoms, 30 k-points, spin-polarised): 44 min on 32 vCPUs (AMD EPYC).", "PBEsol+U single point (24 atoms, 30 k-points, spin-polarised): 16 s on 4 vCPUs (Intel Xeon).", "PBEsol+U single point, 3 runs (24 atoms, spin-polarised): from 18 s (144 k-points) to 28 s (192 k-points) on 16 vCPUs, summing to 67 s.", "PBEsol+U single point with band energies, 6 runs (24 atoms, 144 k-points, spin-polarised): from 27 s (bands at 27 k-points) to 83 s (bands at 152 k-points) on 16 vCPUs, summing to 4.4 min.", "PBEsol+U DFPT permittivity and Born charges with their ground state (24 atoms, 144 k-points, further k-points of its own for the field's response, spin-polarised): 4.2 min on 16 vCPUs (Intel Xeon).", "PBEsol+U relaxation (24 atoms, 75 k-points, spin-polarised, 8 steps): 30 s on 16 vCPUs (AMD EPYC).", "PBEsol+U DFPT Γ-point phonons, permittivity and Born charges with their ground state (24 atoms, 144 k-points, further k-points of its own for the field's response, spin-polarised): 17 min on 16 vCPUs (Intel Xeon).", "PBEsol+U single point with Berry-phase polarisation, 9 runs (24 atoms, 324 k-points, spin-polarised): 41 s to 1.9 min each on 16 vCPUs, summing to 9.6 min.", "Together these used 66 vCPU-hours."]}}